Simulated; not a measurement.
{"formula": "FeSb3(PO4)6", "space_group": "R3", "property": "refractive index and optical absorption", "method": {"name": "r²SCAN+U by independent particles, moved to HSE06's gap, without excitons, local fields, phonons or spin–orbit coupling", "program": "dft", "known_error": "We have no test on magnets, and in our tests on 54 other crystals with direct gaps over 1.2 eV, it missed the refractive index measured below the gap by 3% on average."}, "notes": ["In a magnet one shift for all transitions is crude, and those within an ion's own shell, which colour many such crystals, are missing. If p, d or f levels of Sb form a band edge, spin–orbit coupling mixes them, which can brighten a weak or forbidden transition, though not one that parity forbids.", "The onsets share the error of HSE06's gap. In our tests on 44 magnetic insulators of 3d metals, HSE06 missed the measured gap, mostly an edge of absorption, by 0.7 eV on average, and was usually too wide.", "Coordinates of k are in the reciprocal axes of the conventional cell.", "The remaining notes are on the crystal's structure and ground state.", "In our tests on oxides, the gap in r²SCAN with a U missed measured ones by 0.5 eV on average, and was about as often too wide as too narrow.", "r²SCAN+U can choose the wrong magnetic order, or give one to a crystal that really has none."], "caution": "The crystal's structure or ground state is in some doubt; see the notes after the results.", "structure": {"cell": {"a": 8.29, "c": 22.41}, "sites": [["Fe", "3a", 0, 0, -0.0006], ["Sb", "3a", 0, 0, 0.2087], ["Sb", "3a", 0, 0, 0.5079], ["Sb", "3a", 0, 0, 0.715], ["P", "9b", 0.0418, 0.6669, 0.2743], ["P", "9b", 0.0488, 0.3788, 0.7743], ["O", "9b", 0.0084, 0.2006, 0.0504], ["O", "9b", 0.0371, 0.8288, 0.9477], ["O", "9b", 0.0805, 0.8597, 0.5582], ["O", "9b", 0.0925, 0.8692, 0.2583], ["O", "9b", 0.1489, 0.6881, 0.3329], ["O", "9b", 0.1669, 0.4689, 0.4365], ["O", "9b", 0.193, 0.4421, 0.826], ["O", "9b", 0.1929, 0.4462, 0.1246]], "relaxed_in": "r²SCAN+U (U = 2.5 eV on Fe)", "starting_structure": "a calculated one from the Alexandria database"}, "values": {"refractive_index_at_long_wavelengths": 1.67, "electronic_permittivity": 2.77, "refractive_index_at_589_nm": 1.69, "birefringence_at_long_wavelengths": 0.001, "birefringence_at_589_nm": 0.001, "abbe_number": 44, "onset_of_direct_absorption_at_1_per_μm_eV": 4.74, "onset_above_band_gap_eV": 0.08, "onset_of_direct_absorption_at_10_per_μm_eV": 5.1, "direct_absorption_at_589_nm_per_μm": 0, "efficiency_of_an_ideal_solar_cell_0.5_μm_thick_by_direct_absorption_percent": 0.0}, "ground_state": {"method": "r²SCAN+U", "program": "dft", "energy_above_hull_meV_per_atom": 0, "magnetic_order": "ferromagnetic", "kind_of_order_is_decided_in_this_method": false}, "notes_on_the_results": {"notes": ["Every transition is moved up by 1.18 eV, which makes the least direct gap 4.70 eV, as in HSE06. The band gap in HSE06 is 4.66 eV, and without a phonon or the flip of a spin nothing is absorbed between the two.", "The transition across r²SCAN+U's least direct gap, at a point near k = (0, 0, 0.4), is weak: its Kane energy 2|p|²/m is 0.05 eV, as a mean over polarisations (0.08 across c and 0.00 along c). The first transition at that point whose mean Kane energy is 1 eV or more lies 1.49 eV higher.", "The polarisations' onsets lie close together: their spread, from where one reaches 1 per μm to where all do, is 0.01 eV.", "Up to 12 eV, the mean ε₂, smoothed by 0.1 eV, has peaks of 0.85 at 5.2 eV and 1.3 at 7.5 eV.", "The remaining notes are on the crystal's structure and ground state.", "The magnetic order is undecided, since the lowest states are too close to rank with confidence. The spins lie 8.3 Å or more apart and hardly couple, so they would be paramagnetic at all but the lowest temperatures."]}, "run_times": {"this_property": ["HSE06 single point with band energies (34 atoms, 16 k-points, bands at 5 k-points, spin-polarised): 2.3 min on 16 vCPUs (AMD EPYC).", "r²SCAN+U single point with independent-particle optics (34 atoms, 108 k-points, 223 bands, k·p interpolation between the k-points, spin-polarised): 1.9 min on 16 vCPUs (AMD EPYC).", "r²SCAN+U single point with independent-particle optics (34 atoms, 108 k-points, 1 k-point for the optics, 62 empty bands, spin-polarised): 2.0 min on 16 vCPUs (Intel Xeon).", "Together these used 99 vCPU-minutes."]}}